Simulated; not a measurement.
{"formula": "Mg5ZrAu4", "space_group": "P4/mmm", "property": "orbital make-up of the electronic states", "method": {"name": "r²SCAN, with Löwdin's projections of the states", "program": "our DFT code", "known_error": "In our tests on 61 crystals, our DFT code and VASP agreed within 0.05 eV on a centre and 1 point on a share nine times in ten, but another choice of orbitals often changes a share by 10 to 60% of itself, and typically moves a centre by 0.1 eV, or by 0.3 for an early metal's d and 0.7 for a metal's p."}, "notes": ["Our DFT code projects the states on free atoms' orbitals, made orthogonal by Löwdin's method, and our own script averages over energy, so counts and shares are approximate.", "The values leave out spin–orbit coupling.", "The remaining notes are on the crystal's structure and ground state.", "r²SCAN can give a metal moments that are too large, or that the real one lacks, and can choose the wrong order."], "caution": "Some of these results are doubtful; see the notes after them.", "values": {"filled_shells": null, "shares_at_the_fermi_level_percent": null}, "structure": {"cell": {"a": 3.21, "c": 17.967}, "sites": [["Mg", "1a", 0, 0, 0], ["Mg", "2g", 0, 0, 0.1878], ["Mg", "2g", 0, 0, 0.3737], ["Zr", "1d", 0.5, 0.5, 0.5], ["Au", "2h", 0.5, 0.5, 0.0936], ["Au", "2h", 0.5, 0.5, 0.2825]], "relaxed_in": "r²SCAN", "starting_structure": "a calculated one from the Alexandria database"}, "ground_state": {"method": "r²SCAN", "program": "our DFT code", "energy_above_hull_meV_per_atom": 93, "magnetic_order": "antiferromagnetic", "kind_of_order_is_decided_in_this_method": false}, "notes_on_the_results": {"notes": ["A run for this analysis departs from the ground state's: a moment differs by 0.54 μB. So one of the two isn't converged, or they are in different states. For that reason its figures, which follow, don't count as the crystal's values. Filled states per atom, of the shells that this analysis covers, with their centre, and in brackets their mean energies around the 10% and the 90% mark: Zr 4d, 3.4 electrons at −1.00 eV (−2.48 to −0.15); Au 5d, 9.8 electrons at −5.05 eV (−6.06 to −3.92). Energies are from the Fermi level, and states are counted down to −12 eV, or −17 for Zr 4d. A shell may have gaps between its marks, and a little weight in a distant band can pull either one far out.", "A run for this analysis departs from the ground state's: a moment differs by 0.54 μB. So one of the two isn't converged, or they are in different states. For that reason its figures, which follow, don't count as the crystal's values. States at the Fermi level, per eV and per atom of each element: Zr 4d 1.760 and Au 5d 0.041. So the states there are 44% Zr 4d, 4% Au 5d and 52% in other orbitals. All the states, of both spins, per eV and atom: 0.401 at the Fermi level. Below it they average 0.549 over 0.3 eV and 0.422 over 1.5 eV, and above it 0.392 and 0.339. Within 1.5 eV of the Fermi level, and averaged over about 0.1 eV, that density is highest (0.57) at −0.20 eV, and stays above half of that from −2.48 to +1.23 eV, which reaches beyond those 1.5 eV. It is lowest (0.26) at +1.40 eV.", "The remaining notes are on the crystal's structure and ground state.", "The magnetic order is undecided, since the lowest states are too close to rank with confidence.", "In its magnetic order, a distortion strains the crystal by up to 0.2% and shifts atoms by up to 0.03 Å, which is averaged out in the structure that is given."]}, "run_times": {"this_property": ["Our DFT code, r²SCAN single point with density of states, 4 runs (40 atoms, 400-point k-mesh for the density of states, spin-polarised): from 5.4 min (99 k-points) to 13 min (255 k-points) on 16 vCPUs, summing to 36 min."]}}